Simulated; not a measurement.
{"formula": "RhPdAuSn", "space_group": "F-43m", "property": "Mössbauer parameters", "of": {"nucleus": "119Sn"}, "method": {"name": "r²SCAN", "program": "dft", "known_error": "In our tests its isomer shifts missed 27 measured ones by 0.12 mm/s on average, and its splittings were typically a quarter off, and too large for tin(II)."}, "notes": ["The parameters are for atoms at rest. Velocities are for the γ ray of 23.87 keV.", "The isomer shift is against CaSnO₃ or SnO₂, from the density at the nucleus by a straight line that is fitted to the measured shifts of 27 sites. How well it ranks similar crystals hasn't been tested.", "The values leave out spin–orbit coupling."], "structure": {"cell": {"a": 6.406}, "sites": [["Rh", "4a", 0, 0, 0], ["Pd", "4b", 0.5, 0.5, 0.5], ["Au", "4c", 0.25, 0.25, 0.25], ["Sn", "4d", 0.75, 0.75, 0.75]], "relaxed_in": "r²SCAN", "starting_structure": "a calculated one from the Alexandria database"}, "values": {"sites": {"Sn": {"isomer_shift_mm_per_s": 1.46, "quadrupole_splitting_mm_per_s": 0}}}, "ground_state": {"method": "r²SCAN", "program": "dft", "energy_above_hull_meV_per_atom": 56, "magnetic_order": "none"}, "notes_on_the_results": {"notes": ["By Löwdin's projections, Sn's valence shell holds 1.37 s and 2.75 p electrons. These counts move charge from anions to cations, so they compare only between sites with like neighbours, and to about 0.03 electron. In a few test crystals an s electron was worth about +3.6 mm/s of shift, and a p electron −0.4."]}, "run_times": {"this_property": ["r²SCAN single point with electric field gradients, 2 runs (4 atoms): 26 s (18×18×18 k-mesh) and 35 s (25×25×25 k-mesh) on 4 vCPUs (Intel Xeon).", "r²SCAN single point (4 atoms, 15×15×15 k-mesh): 14 s on 4 vCPUs (Intel Xeon).", "Together these used 5.0 vCPU-minutes."]}}